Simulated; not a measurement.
{"formula": "ZnCr2Se4", "space_group": "Fd-3m", "property": "relaxed structure and ground state", "method": {"name": "LDA", "program": "dft", "in_general": "The crystal is relaxed with density functional theory in a plane-wave PAW code, using LDA, the local density approximation, with spin. DFT starts from a learned potential's guess (PET-MAD or PET-OMat) where that lies near the starting structure, and from the starting structure too where the guess goes far. A few collinear magnetic orders are tried wherever a moment survives, and the relaxation keeps the starting symmetry unless such an order lowers it. All this is at 0 K, for perfectly ordered crystals, without zero-point energy, spin–orbit coupling, a Hubbard U or long-range dispersion forces.", "caveats": ["Its PAW files were made for PBE, and in tests two programs' LDA formation energies typically differed by 0.01 eV per atom, and by 0.02 in oxides."]}, "values": {"volume_Å3_per_atom": 19.31, "density_g_per_cm3": 5.96, "formation_energy_eV_per_atom": -0.467, "band_gap_eV": 0.2, "least_direct_gap_eV": 0.31, "magnetic_order": "antiferromagnetic", "net_spin_moment_μB_per_formula_unit": 0.0, "largest_atomic_spin_moment_μB": 2.59}, "structure": {"origin_choice": 2, "cell": {"a": 10.265}, "sites": [["Zn", "8a", 0.125, 0.125, 0.125], ["Cr", "16d", 0.5, 0.5, 0.5], ["Se", "32e", 0.2597, 0.2597, 0.2597]], "relaxed_in": "LDA", "starting_structure": "a calculated one from the Materials Project", "before_relaxation": {"space_group": "Fd-3m", "origin_choice": 2, "cell": {"a": 10.542}, "sites": [["Zn", "8a", 0.125, 0.125, 0.125], ["Cr", "16d", 0.5, 0.5, 0.5], ["Se", "32e", 0.2596, 0.2596, 0.2596]]}}, "notes_on_the_results": {"notes": ["Relaxed ZnCr₂Se₄: space group Fd-3m, 14 atoms in the primitive cell, 19.31 Å³ per atom, 5.96 g/cm³", "Neighbours: Zn has 4 Se at 2.40 Å [ZnSe₄ tetrahedron]. Cr has 6 Se at 2.47 Å [CrSe₆ octahedron, angles 85 to 95°]. Se has 1 Zn at 2.40 Å and 3 Cr at 2.47 Å. The shortest Cr–Cr distance is 3.63 Å.", "Formation energy: −0.467 eV per atom, from hcp Zn (space group P6_3/mmc), bcc Cr (space group Im-3m) and trigonal Se (space group P3_121).", "Magnetism: antiferromagnetic, with no net moment. Spins are opposed in 1/3 of the Cr–Cr pairs at 3.63 Å. The spins form (100) layers 2.6 Å apart, two up and two down. The moments within atomic spheres, whose radii are about 0.4 of each atom's shortest bond and so grow with it, are Cr ±2.59; Se ±0.06 and 0.00 μB.", "This is the lowest state found from six collinear starts. On the structure relaxed from parallel spins, rougher runs with fewer k-points give the states these energies in meV per Cr, by the share of Cr–Cr pairs that are opposed: this order (1/3 at 3.64 Å and 2/3 at 6.30 Å), −10.4; parallel, 0; 2/3 at 3.64 Å and 1/3 at 6.30 Å, +9.0; half at 3.64 Å and half at 6.30 Å, +19.4. With each relaxed and with the full k-points, this state lies 15.0 meV per Cr below parallel spins. The list leaves out further states, from +26 up.", "This order strains the crystal by up to 0.4% and shifts atoms by up to 0.03 Å, which is averaged out in the structure above.", "Band gap (LDA): 0.20 eV, indirect. The least direct gap is 0.31 eV. That is in the zone of the magnetic cell, which is twice as large as the crystal's primitive cell and folds its bands."]}, "run_times": {"this_calculation": ["LDA single point, 11 runs: from 6 s (14 atoms, 128 k-points, spin-polarised, light settings) to 53 s (28 atoms, 64 k-points, spin-polarised, light settings) on 4 vCPUs, summing to 4.6 min.", "LDA single point (28 atoms, 216 k-points, spin-polarised): 29 s on 16 vCPUs (AMD EPYC).", "LDA relaxation, 2 runs (spin-polarised, 5 steps): 8 s (14 atoms, 5×5×5 k-mesh) and 26 s (28 atoms, 36 k-points) on 16 vCPUs.", "LDA single point with band energies, 3 runs (28 atoms, 216 k-points, spin-polarised): from 28 s (bands at 3 k-points) to 99 s (bands at 46 k-points) on 16 vCPUs (AMD EPYC), summing to 2.8 min.", "Together these used 80 vCPU-minutes."]}}